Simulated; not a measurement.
{"formula": "Cs2GdHoSe4", "space_group": "P-3m1", "property": "band gap", "method": {"name": "HSE06, without phonons or spin–orbit coupling", "program": "our DFT code", "known_error": "In our tests on six semiconductors with 4f electrons in the core, HSE06's gap was narrower than the measured one, mostly an edge of absorption, by 0.35 eV on average and by up to 0.6."}, "notes": ["Whether the gap is direct is judged in the zone of the magnetic cell, which is twice as large as the crystal's primitive cell and folds its bands.", "Real 4f levels can lie within the gap, and absorb light below it.", "HSE06 with spin–orbit coupling isn't set up here for magnets.", "The remaining notes are on the crystal's structure and ground state.", "Ho is calculated as trivalent, with its 4f electrons held in the core, so their moment and levels are left out. Its PAW file is pslibrary's, regenerated with an added f projector that was set by agreement with VASP.", "r²SCAN+rVV10 can choose the wrong magnetic order, or give one to a crystal that really has none."], "structure": {"cell": {"a": 4.217, "c": 16.598}, "sites": [["Cs", "2d", "1/3", "2/3", 0.2515], ["Gd", "1a", 0, 0, 0], ["Ho", "1b", 0, 0, 0.5], ["Se", "2d", "1/3", "2/3", 0.5921], ["Se", "2d", "1/3", "2/3", 0.9047]], "relaxed_in": "r²SCAN+rVV10", "starting_structure": "a calculated one from the Open Quantum Materials Database"}, "values": {"band_gap_eV": 2.65, "gap_type": "direct", "least_direct_gap_eV": 2.65, "band_gap_with_spin_orbit_eV": null}, "ground_state": {"method": "r²SCAN+rVV10", "program": "our DFT code", "energy_above_hull_meV_per_atom": 1, "band_gap_eV": 2.19, "magnetic_order_without_the_4f_moments_of_Ho": "antiferromagnetic"}, "run_times": {"this_property": ["Our DFT code, HSE06 single point with band energies (16 atoms, 18 k-points, bands at 5 k-points, spin-polarised): 15 min on 16 vCPUs (Intel Xeon).", "Our DFT code, PBEsol+U single point (16 atoms, 6 k-points, spin-polarised): 17 s on 4 vCPUs (Intel Xeon).", "Our DFT code, HSE06 single point (16 atoms, 18 k-points, spin-polarised): 11 min on 16 vCPUs (Intel Xeon).", "Together these used 6.8 vCPU-hours."]}}